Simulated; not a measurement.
{"formula": "FrSc(SeO4)2", "space_group": "P-3", "property": "point defect", "of": {"defect": "F on O's site", "site": ["O", "2d", "1/3", "2/3", 0.1271]}, "method": {"name": "HSE06 supercell at one k-point, with the atoms held where r²SCAN left them after a search in PBEsol, and corrected for its size", "program": "VASP 6.6.1, with our DFT code for the band gap and the permittivities, and pydefect 0.10.1 for the correction", "known_error": "Twenty donors' levels were 0.13 eV from measured ones on average, but the eight deeper than 0.1 eV were 0.3 off and the worst 1.2; it binds localised holes less deeply than our study in r²SCAN, by up to 2 eV in the widest gaps."}, "notes": ["Charges from +1 to −1 were calculated, in a supercell of 48 atoms whose images lie 10.5 Å apart. There, at one mean-value k-point, away from Γ, VASP relaxed twelve defect structures with PBEsol, and then, with r²SCAN, the best at each charge that the defect held. A relaxation stops, often at its first step in the second functional, once it is predicted to gain under 4 meV more in the first or 8 meV in the second, and that gain is counted. One that runs out of steps may have up to 50 meV left. The size correction (after Kumagai and Oba) uses a static permittivity of 7.2 to 7.3 by axis. Of two sites it is on the one that is lowest at a charge of +1, by 0.20 eV in PBEsol. Its other charges were started only there, and on another site its levels may differ.", "Only the nearest neighbours are listed, so longer bonds may be left out.", "The remaining notes are on the crystal's structure and ground state.", "Nearly all the compounds of Fr from which the hull is built are copies of like elements' compounds, so a missing competing phase is likelier than usual.", "The gap in r²SCAN is typically 20 to 30% too narrow, by our tests."], "caution": "Some of these results are doubtful; see the notes after them.", "values": {"host_band_gap_eV": 6.21, "stable_charges": [1, -1], "transition_levels": [{"charges": "+1/-1", "above_valence_band_eV": 3.0, "below_conduction_band_eV": 3.22}]}, "structure": {"cell": {"a": 5.263, "c": 9.144}, "sites": [["Fr", "1a", 0, 0, 0], ["Sc", "1b", 0, 0, 0.5], ["Se", "2d", "1/3", "2/3", 0.304], ["O", "2d", "1/3", "2/3", 0.1271], ["O", "6g", 0.0678, 0.3486, 0.3646]], "relaxed_in": "r²SCAN", "starting_structure": "a guess, made by putting other elements into another crystal's structure, with its cell estimated from like compounds, by learned potentials and a fit to DFT's volumes"}, "ground_state": {"method": "r²SCAN", "program": "our DFT code", "energy_above_hull_meV_per_atom": 0, "magnetic_order": "none"}, "notes_on_the_results": {"notes": ["VASP then ran HSE06 on four of the defect's structures and on the perfect cell, with the atoms held. Those are the states that were stable in r²SCAN or might become so, and the hybrid hasn't tested any other charge. The valence-band top is the perfect cell's highest level, moved by r²SCAN's step from its k-point to the true top, and the gap of 6.2 eV is HSE06's by our DFT code. These values leave out spin–orbit coupling, which narrows the ground state's gap by 0.04 eV.", "As the Fermi level rises through the gap, the defect's charge goes from +1 to −1. (+1/−1) lies 3.00 eV above the valence-band top and 3.22 eV below the conduction-band bottom. It takes more than one electron at once (negative U), and there the charge 0 lies 0.30 eV higher.", "Counting from the valence-band top, the study from r²SCAN's energies, in the same gap, has (+1/0) unsettled at 2.73 eV; (0/−1) at 3.12 eV. That study's energy at a charge of 0 isn't plain r²SCAN's, whose self-interaction tends to spread a carrier. The trapped hole's energy is taken from its orbital, as calculated in the same structure without that carrier.", "At a charge of +1, it has 1 Se at 1.75 Å, where O had 1 Se at 1.62 Å. At a charge of −1, it has 1 Se at 2.81 Å, 3 Fr at 2.87 to 2.91 Å and 2 O at 3.34 to 3.37 Å, where O had 1 Se at 1.62 Å, and lies 1.3 Å off the site.", "At a charge of −1, HSE06 leaves a force of 1.1 eV/Å, net of any in the perfect cell, on an atom, so that state might gain up to some tenths of an eV by relaxing. With self-interaction taken out, the study in r²SCAN traps a hole 3.12 eV from the valence-band top, at a charge of 0. Methods can differ by half an eV or more on such a carrier, even on one structure.", "HSE06 often makes so wide a gap too narrow, by a few tenths of an eV or, in the widest, by over 2 eV, so levels may lie further from one edge or both than is given, and one just inside the true gap may be missed."]}, "run_times": {"this_property": ["Our DFT code, r²SCAN single point (12 atoms, 48 k-points): 10 s on 4 vCPUs (Intel Xeon).", "Our DFT code, HSE06 single point (12 atoms, 32 k-points): 19 s on 16 vCPUs (AMD EPYC).", "Our DFT code, r²SCAN single point with band energies (12 atoms, 144 k-points, bands at 4 k-points): 18 s on 4 vCPUs (Intel Xeon).", "Our DFT code, r²SCAN DFPT Γ-point phonons, permittivity and Born charges with their ground state (12 atoms, 48 k-points, 4×4×4 k-mesh for the field's response in a reduced basis, 128-point k-mesh for the sum of the electric susceptibility): 4.0 min on 16 vCPUs (Intel Xeon).", "pydefect, finite-size charge corrections, 17 runs: 2 to 4 s each on 4 vCPUs, summing to 37 s.", "Its runs, timed or not, include those on the perfect crystal, and the semilocal search for the defect's structures."]}}